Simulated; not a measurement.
{"step": "Ga• + H₂ → Ga–H + H", "site": "a dangling bond on Ga, backed by three N", "place": "0.7 Å into the GaN from interface 1, GaN(1-100) under Si₃N₄", "stack": "Si₃N₄ on GaN(1-100)", "series": ["the step X• + H₂ → X–H + H (X is the site's own atom), at the dangling bonds in a stack of Si₃N₄ on GaN(1-100)"], "model": "The clean cell has 298 atoms and is 12.7 × 10.4 Å in the plane. It repeats 13 Å of GaN and 11 Å of amorphous Si₃N₄, with no vacuum. In the plane the GaN has r²SCAN's lattice constant (a = 3.184 Å). The film is one small, fully bonded network of about 2.8 g/cm³, which stands in for the glass. 10% of its atoms are H, which its band edges and permittivity leave out. Each face has seven Ga–N and seven N–Si bonds to the film. In r²SCAN the highest filled level, which lies mostly on N in the film, is 0.8 eV over the channel's valence edge. One H bridges Ga and Si. The cell is one of 48 networks that were annealed by switching bonds under a model of springs, with 18 H atoms on chosen sorts of site. The learned potential PET-MAD relaxed the lowest, and r²SCAN chose among eight for a low energy, a clean gap, a small field in the channel and a usual density. The cell was aged until 47 anneals and pushes with PET-MAD proposed nothing that r²SCAN put 0.01 eV lower. r²SCAN then relaxed its atoms and its period. A real interface has many local structures, and this is only one.", "method": "Plane-wave PAW DFT in our DFT code, with waves that fade out about a cutoff of 510 eV and end at 561, the one k-point (¼, ¼, ¼) and 0.01 eV of Gaussian smearing. A model of springs sketched routes for this step, with its possible partners and the sides from which they meet. A learned potential followed those, and proposed 2 routes. The meta-GGA r²SCAN took a single point at each one's top, and relaxed the ends of each, with all atoms free in a fixed lattice. It ran a climbing-image nudged elastic band of five inner images on 2 of them, and the one with about the lowest top is given, with a preference for the named bonds and for low ends. The screened hybrid HSE06 then relaxed that route's ends and band again. The values in the double range-separated hybrid HISS and the long-range corrected hybrid LC-ωPBE are single points on HSE06's structures. The values in r²SCAN+rVV10 and the GGA RPBE are single points on r²SCAN's structures. The periodic images of each stage's fitted dipole are removed by this study's own model of layered dielectrics. Every functional's start, top and end were solved with a search for lower electronic states. This is one step at one site of one model, and another mechanism can be lower. The energies have no vibrations, tunnelling or temperature.", "known_errors": "Against 10 measured activation energies of H₂'s reaction with dangling bonds and of the H's loss, with zero-point terms, HSE06 was 0.35 eV off on average (16% of their size). That missed our marks, but beat predicting no change between like cases. The others' mean misses were: HISS 0.36 eV (17%), r²SCAN 0.39 eV (18%). At the Si and Ge of a channel, its barriers counted from H₂ in the gas were on average 0.33 eV too low (21%), and its energies to free an H atom 0.48 eV too high (18%). Some of the measured barriers count from H₂ dissolved in the oxide, which could move that first error by 0.1 eV (6%) either way. Those are all in Si, SiGe, SiC or SiO₂, and no other material's, passivant's or step's energy was checked. In 162 cases drawn at random, a wider search from another seed found a top over 0.1 eV lower in r²SCAN for 11, by up to 1.05 eV (65% of its barrier). In 124 cases, VASP's r²SCAN barrier on the same structures differed by 0.01 eV on average (0.9%). A site alone was relaxed once from the clean stack's structure, with no search for lower forms. ", "notes": ["In HSE06 and r²SCAN the end reacted as it relaxed, so it was relaxed again with H299–H300 held apart, at about a learned potential's distance. It is no minimum, and energies that count from it depend on that distance.", "In HSE06 and r²SCAN the program warned that the band's barrier is doubtful.", "In HSE06 and r²SCAN no point of the path is higher than its end, which stands for the top."], "conventions": "The reaction energy is the end's less the start's. Each is this route's own local minimum, with the reactants or the products side by side, and their lowest form can lie well under it. Atoms keep their numbers in the clean stack, but for added ones and the site's own H, which follow those, and z runs across the layers. Each near atom is given in one periodic image, so a bond may cross the cell's edge. An IAO charge is an atom's charge in our DFT code's intrinsic atomic orbitals.", "bonds_in_HSE06": {"broken": ["H299–H300"], "formed": ["Ga145–H299"]}, "barrier_eV": {"HSE06": 1.14, "HISS": 1.07, "LC-ωPBE": 0.98, "r²SCAN": 1.09, "r²SCAN+rVV10": 1.08, "RPBE": 1.28}, "reverse_barrier_eV": {"HSE06": 0.0, "HISS": 0.0, "LC-ωPBE": 0.0, "r²SCAN": 0.0, "r²SCAN+rVV10": 0.0, "RPBE": 0.0}, "reaction_energy_eV": {"HSE06": 1.14, "HISS": 1.07, "LC-ωPBE": 0.98, "r²SCAN": 1.09, "r²SCAN+rVV10": 1.08, "RPBE": 1.28}, "eV over the neutral dangling bond alone and H₂ in the gas": {"start": {"HSE06": 0.6, "HISS": 0.51, "LC-ωPBE": 0.56, "r²SCAN": 0.56, "r²SCAN+rVV10": 0.45, "RPBE": 1.0}, "top": {"HSE06": 1.74, "HISS": 1.58, "LC-ωPBE": 1.54, "r²SCAN": 1.65, "r²SCAN+rVV10": 1.52, "RPBE": 2.27}, "end": {"HSE06": 1.74, "HISS": 1.58, "LC-ωPBE": 1.54, "r²SCAN": 1.65, "r²SCAN+rVV10": 1.52, "RPBE": 2.27}}, "eV over the neutral passivated site alone and a free H atom": {"start": {"HSE06": -0.92, "HISS": -0.87, "LC-ωPBE": -0.75, "r²SCAN": -1.07, "r²SCAN+rVV10": -1.15, "RPBE": -0.91}, "top": {"HSE06": 0.21, "HISS": 0.2, "LC-ωPBE": 0.23, "r²SCAN": 0.02, "r²SCAN+rVV10": -0.07, "RPBE": 0.37}, "end": {"HSE06": 0.21, "HISS": 0.2, "LC-ωPBE": 0.23, "r²SCAN": 0.02, "r²SCAN+rVV10": -0.07, "RPBE": 0.37}}, "reaction_energy_between_the_separated_parts_eV": {"HSE06": 1.53, "HISS": 1.37, "LC-ωPBE": 1.31, "r²SCAN": 1.63, "r²SCAN+rVV10": 1.59, "RPBE": 1.9}, "agreement_of_the_functionals": {"spread_of_the_barrier": "0.30 eV, or 26% of HSE06's barrier", "all_give_the_reaction_energy_one_sign": true}, "paths": {"HSE06": {"distance_along_it_angstrom": [0.0, 0.4, 0.66, 1.14, 1.66, 2.07, 2.6], "uncorrected_energy_eV": [0.0, 0.01, 0.02, 0.07, 0.22, 0.95, 1.13], "lengths_angstrom": {"Ga145–H299": [3.14, 2.86, 2.69, 2.41, 2.11, 1.69, 1.55], "H299–H300": [0.75, 0.75, 0.75, 0.75, 0.76, 1.21, 1.88]}}, "r²SCAN": {"distance_along_it_angstrom": [0.0, 0.57, 0.96, 1.31, 1.95, 2.2, 2.81], "uncorrected_energy_eV": [0.0, 0.02, 0.05, 0.07, 0.27, 0.75, 1.09], "lengths_angstrom": {"Ga145–H299": [3.11, 2.7, 2.61, 2.39, 1.99, 1.74, 1.54], "H299–H300": [0.74, 0.74, 0.74, 0.75, 0.78, 1.08, 1.88]}}}, "hydrogen's_vibrations_in_r²SCAN": {"moving_atoms_with_all_others_held": ["H299", "H300"], "harmonic_modes_per_cm": {"start": [240, 429, 548, 721, 771, 4330], "top": ["77i", 310, 564, 660, 850, 1937], "end": ["77i", 310, 564, 660, 850, 1937], "H₂ in the gas": [4437]}, "zero_point_energy_to_add_eV": {"barrier": {"H": -0.168, "D": -0.119}, "top_over_H₂_in_the_gas": {"H": -0.01, "D": -0.01}, "reverse_barrier": {"H": 0.0, "D": 0.0}, "reaction_energy": {"H": -0.168, "D": -0.119}}}, "electrons_in_HSE06": {"gap of GaN, eV": 3.21, "start": {"iao_charges": {"H299": 0.0, "H300": -0.01, "Ga145": 0.55}, "hirshfeld_spins": {"Ga145": 0.44, "N144": 0.09, "N273": 0.08}, "localised orbitals over the valence edge of GaN": [{"eV": 2.49, "spin": "up", "filling": 1.0, "largest_shares": {"Ga145": 0.41, "N144": 0.1, "N273": 0.1, "N146": 0.07}}, {"eV": 4.36, "spin": "down", "filling": 0.0, "largest_shares": {"Ga145": 0.23, "N144": 0.06, "N273": 0.04, "N146": 0.04}}]}, "top": {"iao_charges": {"H299": -0.13, "H300": -0.02, "Ga145": 0.66}, "hirshfeld_spins": {"H300": 0.59}, "localised orbitals over the valence edge of GaN": [{"eV": 0.85, "spin": "up", "filling": 1.0, "largest_shares": {"H300": 0.3, "N289": 0.12, "H299": 0.07, "N169": 0.06}}, {"eV": 4.73, "spin": "down", "filling": 0.0, "largest_shares": {"H300": 0.47}}]}, "end": {"iao_charges": {"H299": -0.13, "H300": -0.02, "Ga145": 0.66}, "hirshfeld_spins": {"H300": 0.59}, "localised orbitals over the valence edge of GaN": [{"eV": 0.85, "spin": "up", "filling": 1.0, "largest_shares": {"H300": 0.3, "N289": 0.12, "H299": 0.07, "N169": 0.06}}, {"eV": 4.73, "spin": "down", "filling": 0.0, "largest_shares": {"H300": 0.47}}]}}, "ends_in_HSE06": {"start": [{"atom": "H299", "bonds_angstrom": {"H300": 0.745}}, {"atom": "H300", "bonds_angstrom": {"H299": 0.745}}, {"atom": "Ga145", "bonds_angstrom": {"N132": 1.998, "N146": 2.022, "N144": 2.038}, "bond_angles_degrees": [101.6, 107.2, 108.7]}], "end": [{"atom": "H299", "bonds_angstrom": {"Ga145": 1.545}}, {"atom": "H300", "bonds_angstrom": {}}, {"atom": "Ga145", "bonds_angstrom": {"H299": 1.545, "N132": 1.967, "N146": 1.981, "N144": 1.998}, "bond_angles_degrees": [97.3, 103.1, 104.8, 108.9, 112.5, 130.2]}]}, "near_atoms_in_HSE06_angstrom": {"start": {"H300": [0.27, 0.08, 0.27], "H184": [0.09, 1.64, -0.26], "H299": [-0.14, -0.05, -0.34], "H166": [-1.18, 0.17, 1.85], "N169": [-0.22, -2.26, -0.92], "H170": [-0.16, -2.42, 0.08], "N289": [0.97, 0.35, 2.24], "N183": [0.09, 2.56, -0.69], "N245": [-2.1, -0.44, -1.57], "Si206": [1.35, -2.23, -1.53], "Si233": [-1.83, -2.11, -1.38], "N273": [2.66, -1.13, -1.2], "N275": [-2.48, 1.97, -0.16], "Si218": [0.99, -1.4, 2.72], "Si214": [2.68, 0.13, 2.12], "Ga145": [1.48, 0.58, -2.95], "Ga157": [-1.72, 0.52, -3.15], "Si212": [1.56, 3.15, -1.33], "N144": [-0.12, -0.04, -4.05], "N146": [1.57, 2.6, -3.03], "N132": [3.13, 0.07, -3.96], "Ga141": [-0.1, 3.19, -3.95], "Ga131": [2.96, -1.88, -4.06]}, "top, those over 0.1 Å from the start": {"H300": [0.0, 0.0, 0.0], "H299": [0.88, 0.28, -1.63], "N169": [-0.21, -2.16, -0.85], "Ga145": [1.43, 0.64, -3.03]}, "end, those over 0.1 Å from the start": {"H300": [0.0, 0.0, 0.0], "H299": [0.88, 0.28, -1.63], "N169": [-0.21, -2.16, -0.85], "Ga145": [1.43, 0.64, -3.03]}}, "other_routes_in_r²SCAN": ["Its top lies 0.07 eV over the given one's."], "run_times": ["r²SCAN relaxation in our DFT code (298 atoms): 88 s on 16 vCPUs (AMD EPYC).", "r²SCAN single point with a search for lower states in our DFT code (298 atoms): 146 s on 16 vCPUs (AMD EPYC).", "sketches of the reaction's routes from a model of springs: 5 s on 2 vCPUs (AMD EPYC).", "searches for saddles and their ends with a learned potential, and not DFT (299 atoms): 8 s on one shared H100.", "r²SCAN single point in our DFT code, 2 runs (299 atoms): 205 to 240 s each on 16 vCPUs (AMD EPYC 9755, Intel Xeon 6975P-C).", "r²SCAN relaxation of a reaction's end in our DFT code, 5 runs (299 atoms): 232 to 935 s each on 16 vCPUs (AMD EPYC, Intel Xeon).", "r²SCAN elastic band in our DFT code, 2 runs (299 atoms): 2,506 to 4,656 s each on 32 vCPUs (AMD EPYC 9755, Intel Xeon).", "r²SCAN single point with a search for lower states in our DFT code, 3 runs (297 to 299 atoms): 15 to 18 s each on one H100.", "r²SCAN relaxation of a reaction's end in our DFT code (297 atoms): 15 s on one H100.", "HSE06 relaxation in our DFT code (298 atoms): 22 s on one H200.", "HSE06 single point with a search for lower states in our DFT code (298 atoms): 43 s on one H200.", "HSE06 relaxation of a reaction's end in our DFT code, 3 runs (297 to 299 atoms): 24 to 29 s each on one H100.", "HSE06 relaxation of a reaction's end in our DFT code (299 atoms): 3,659 s on 32 vCPUs (Intel Xeon).", "HSE06 elastic band in our DFT code (299 atoms): 164 s on one H100.", "HSE06 single point with a search for lower states in our DFT code, 3 runs (297 to 299 atoms): 41 to 46 s each on one H100.", "HISS single point with a search for lower states in our DFT code, 3 runs (297 to 299 atoms): 56 s each on one H100.", "HISS single point with a search for lower states in our DFT code (298 atoms): 59 s on one H200.", "RPBE single point with a search for lower states in our DFT code, 3 runs (297 to 299 atoms): 13 to 14 s each on one H100.", "RPBE single point with a search for lower states in our DFT code (298 atoms): 155 s on 16 vCPUs (AMD EPYC).", "r²SCAN+rVV10 single point with a search for lower states in our DFT code, 3 runs (297 to 299 atoms): 15 s each on one H100.", "r²SCAN+rVV10 single point with a search for lower states in our DFT code (298 atoms): 221 s on 16 vCPUs (AMD EPYC).", "LC-ωPBE single point with a search for lower states in our DFT code, 3 runs (297 to 299 atoms): 87 to 97 s each on one H100.", "LC-ωPBE single point with a search for lower states in our DFT code (298 atoms): 82 s on one H200.", "r²SCAN displacements of hydrogen in our DFT code, 2 runs (299 atoms): 1,572 to 1,806 s each on 16 vCPUs (AMD EPYC 9755)."]}